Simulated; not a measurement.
{"formula": "PtAgBi", "space_group": "F-43m", "property": "optical response and colour of a metal", "method": {"name": "r²SCAN", "program": "dft", "known_error": "In our tests on 21 metals, its reflectance near 633 nm missed the measured one by 4 percentage points in the median, but by 19 to 28 in copper, TiN and AuAl₂, and in an earlier test by 38 in VN."}, "notes": ["The spectrum is that of independent particles, without local fields or spin–orbit coupling. The free electrons' damping isn't calculated, but taken as 0.1 eV. The transitions between bands are smeared by 0.1 eV, and their lifetimes, which would smooth peaks and dips, are left out.", "A reflectance is a flat surface's at normal incidence, and the colour is that of its mirror reflection in daylight. They and ε are means over polarisations. The film is free-standing and has that mean ε, and the sunlight is AM1.5G. The sphere is far smaller than the wavelength, and a value for a range is a mean over photon energy. The dip is the lowest clear local minimum from 390 to 750 nm, and its place is only rough.", "r²SCAN puts the filled d bands of Ag too high, so any transitions from them begin too low, in a true metal by some tenths of an eV.", "The lowest plasmon is taken as the first energy at which ε₁ rises through zero with an ε₂ under 2, or under 5 if that zero is sharp. The strongest peak of energy loss can lie far higher. Over 8 eV ε₁ often grazes zero, so the plasmon can be many eV wide, and another zero could have counted. Its energy hasn't been tested against measurement."], "structure": {"cell": {"a": 6.473}, "sites": [["Pt", "4a", 0, 0, 0], ["Ag", "4c", 0.25, 0.25, 0.25], ["Bi", "4d", 0.75, 0.75, 0.75]], "relaxed_in": "r²SCAN", "starting_structure": "a calculated one from the Alexandria database"}, "values": {"unscreened_plasma_energy_of_free_electrons_eV": 6.16, "lowest_plasmon_eV": 11.47, "interband_onset_eV": null, "reflectance_percent": {"450 nm": 43, "550 nm": 40, "633 nm": 50, "650 nm": 53}, "permittivity_at_633_nm": {"ε1": -3.3, "ε2": 9.4}, "dip_in_reflectance": {"wavelength_nm": 520, "reflectance_percent": 39}, "interband_ε2": {"0.5 eV": 14, "0.75 eV": 17, "1 eV": 32, "1.25 eV": 27, "1.5 eV": 15, "2 eV": 9.0, "3 eV": 18, "5 eV": 5.6}, "plasmonic_quality_−ε1/ε2_at_633_nm": 0.35, "colour_CIELAB": {"L*": 71, "a*": 8, "b*": -2, "C*": 8}, "sunlight_absorbed_by_an_opaque_piece_percent": 39, "daylight_through_a_10_nm_film_percent": 40, "absorption_of_a_small_sphere_in_water_um2_per_um3": {"400 to 700 nm": 18, "700 to 1350 nm": 5.7}, "mean_interband_ε2_from_800_to_2500_nm": 22}, "ground_state": {"method": "r²SCAN", "program": "dft", "energy_above_hull_meV_per_atom": 85, "magnetic_order": "none"}, "notes_on_the_results": {"notes": ["The mean ε₁ first rises through zero at 2.19 eV, but with an ε₂ of 9.8 that is too damped to count as a plasmon. The lowest zero that is sharp, or has little loss, is the plasmon at 11.47 eV.", "Up to 8 eV, the mean ε₂ of the transitions between bands has local peaks of 37 at 1.1 eV, 19 at 3.1 eV and 7.0 at 5.6 eV. It is already over 1 at 0.3 eV, the lowest energy that is looked at, so no onset is given. A clear window, in which it stays under 1 just above the plasmon, is looked for only where the plasmon lies under 5 eV.", "Between 0.5 and 5 eV, a small sphere of it in water absorbs with its most prominent peak at 4.41 eV, where its cross-section for each volume is 104 μm² per μm³ and ε is −2.5 + 4.3i. The sphere's plasmon needs ε₁ near −3.5 and a small ε₂."]}, "run_times": {"this_property": ["r²SCAN single point with independent-particle optics (3 atoms, 1,024 k-points, 52 bands, k·p interpolation between the k-points): 31 s on 4 vCPUs (Intel Xeon)."]}}